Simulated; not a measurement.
{"formula": "CsRbPdBr4", "space_group": "Pmmm", "property": "spin–orbit splittings at the band edges", "method": {"name": "r²SCAN with spin–orbit coupling", "program": "dft", "known_error": "In our tests on 11 semiconductors with no atom heavier than tellurium, r²SCAN's split-off energies were typically 5% under the measured ones (in Carrier and Wei, arXiv:cond-mat/0403409), while its gaps are usually too narrow, and its spin splittings have had only one test against measurement (Sakano et al., arXiv:1205.3005)."}, "notes": ["The bands, and so the gap, were made self-consistent with spin–orbit coupling, with no atom moved.", "The crystal has an inversion, which with time reversal keeps every level twofold, so no band's spins are split.", "Coordinates of k are in the reciprocal axes of the conventional cell.", "The remaining notes are on the crystal's structure and ground state.", "In our tests on compounds of Rh, Ir, Pd, Pt or Au with oxygen or a halogen, the gap in r²SCAN+rVV10 was typically 30 to 50% narrower than HSE06's, which may itself be too wide."], "structure": {"cell": {"a": 4.602, "b": 7.464, "c": 7.821}, "sites": [["Cs", "1a", 0, 0, 0], ["Rb", "1g", 0, 0.5, 0.5], ["Pd", "1d", 0.5, 0, 0.5], ["Br", "4v", 0.5, 0.2345, 0.2791]], "relaxed_in": "r²SCAN+rVV10", "starting_structure": "a calculated one from the Open Quantum Materials Database"}, "values": {"r²SCAN_gap_without_the_coupling_eV": 1.58, "r²SCAN_gap_with_the_coupling_eV": 1.47, "valence_top_at": "zone-boundary point k = (0, 0.5, 0.5)", "conduction_bottom_at": "zone-boundary point k = (0, 0.5, 0.5)", "valence_split_off_energy_eV": 0.29, "valence_spin_splitting_meV": 0, "valence_spin_splitting_coefficient_α_eV_Å": 0, "conduction_spin_splitting_meV": 0, "conduction_spin_splitting_coefficient_α_eV_Å": 0}, "ground_state": {"method": "r²SCAN+rVV10", "program": "dft", "energy_above_hull_meV_per_atom": 16, "magnetic_order": "none"}, "notes_on_the_results": {"notes": ["Without the coupling, the valence edge at the zone-boundary point k = (0, 0.5, 0.5) has three levels within 228 meV. With it, the second pair of levels there lies 145 meV lower than the first, and the third 415 meV lower. That fits one threefold level which the crystal field has split, with a split-off energy of 293 meV, though the levels' orbitals weren't examined.", "Without the coupling, the conduction edge isn't a threefold level that lies clear of the other bands, so it gets no split-off energy."]}, "run_times": {"this_property": ["r²SCAN single point, 2 runs (7 atoms): 7 s (45 k-points) and 22 s (144 k-points) on 4 vCPUs (Intel Xeon).", "r²SCAN single point with band energies, 2 runs (7 atoms, 45 k-points): 12 s (bands at 4 k-points) and 14 s (bands at 50 k-points) on 4 vCPUs (Intel Xeon).", "r²SCAN+SOC single point with band energies (7 atoms, 45 k-points, with a search for the band edges over many further k-points): 6 s on 16 vCPUs (AMD EPYC).", "Together these used 5.3 vCPU-minutes."]}}